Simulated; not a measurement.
{"formula": "AgMg(SeO3)2", "space_group": "C2/m", "property": "refractive index and optical absorption", "method": {"name": "r²SCAN by independent particles, moved to HSE06's gap, without excitons, local fields, phonons or spin–orbit coupling", "program": "dft", "known_error": "We have no test on magnets, and in our tests on 54 other crystals with direct gaps over 1.2 eV, it missed the refractive index measured below the gap by 3% on average."}, "notes": ["The onsets share the error of HSE06's gap. We have no test on such magnets, and in our tests on 44 magnetic insulators of 3d metals HSE06 missed the measured gap by 0.7 eV on average.", "The remaining notes are on the crystal's structure and ground state.", "r²SCAN can choose the wrong magnetic order, or give one to a crystal that really has none."], "caution": "Some of these results are doubtful; see the notes after them.", "values": {"refractive_index_at_long_wavelengths": 2.08, "electronic_permittivity": 4.32, "refractive_index_at_589_nm": 3.14, "refractive_index_at_589_nm_by_polarisation": {"at 5° from a": 1.89, "nearly perpendicular to the ab plane": 2.57, "along b": 4.4}, "birefringence_at_long_wavelengths": 0.549, "birefringence_at_589_nm": 2.503, "abbe_number": null, "onset_of_direct_absorption_at_1_per_μm_eV": 2.18, "onset_above_band_gap_eV": 0.07, "onset_of_direct_absorption_at_10_per_μm_eV": 2.18, "direct_absorption_at_589_nm_per_μm": 0, "efficiency_of_an_ideal_solar_cell_0.5_μm_thick_by_direct_absorption_percent": 17.9}, "structure": {"cell": {"a": 8.291, "b": 5.443, "c": 6.5, "beta": 94.23}, "sites": [["Ag", "2a", 0, 0, 0], ["Mg", "2c", 0, 0, 0.5], ["Se", "4i", 0.3502, 0, 0.7728], ["O", "4i", 0.2437, 0, 0.5504], ["O", "8j", 0.0161, 0.2568, 0.2512]], "relaxed_in": "r²SCAN", "starting_structure": "a calculated one from the Open Quantum Materials Database"}, "ground_state": {"method": "r²SCAN", "program": "dft", "energy_above_hull_meV_per_atom": 83, "magnetic_order": "antiferromagnetic"}, "notes_on_the_results": {"notes": ["Every transition is moved up by 1.29 eV, which makes the least direct gap 2.18 eV, as in HSE06. The band gap in HSE06 is 2.11 eV, and without phonons nothing is absorbed between the two.", "The transition across r²SCAN's least direct gap is weak: its Kane energy 2|p|²/m is 0.29 eV, as a mean over polarisations. No transition at that point up to 3.0 eV higher has a mean Kane energy of 1 eV. But absorption is strong just above that gap, so the transition across the least direct gap doesn't describe the edge.", "Some polarisation reaches 1 per μm at 2.18 eV, and at 2.64 eV all of them do, a spread of 0.46 eV. The first polarisation lies along b and the last at 3° from a, 87° apart.", "Up to 9 eV, the mean ε₂, smoothed by 0.1 eV, has 5 peaks, of which the lowest in energy and the most prominent are 6.8 at 2.2 eV, 1.1 at 2.9 eV, 2.5 at 4.2 eV and 3.7 at 7.0 eV.", "The mean index doesn't rise from 656 nm to 486, where it is 2.46 and 1.68, so it has no Abbe number.", "Sunlight (AM1.5G) offers 12.3 mA/cm² above the band gap of 2.11 eV, of which a film 500 nm thick on a mirror, with no reflection at its front, absorbs 10.8 by direct transitions. With only the radiative loss of a perfect absorber with that gap, a film's efficiency would be 17.9%. That is as uncertain as the absorption near the edge.", "The shift exceeds the gap that it corrects, so the strength of the absorption near the edge is uncertain. Where that absorption is strong, the index is uncertain too, even at long wavelengths. In a magnet one shift for all transitions is crude, and those within an ion's own shell, which colour many such crystals, are missing. Local fields, which are strong in a molecule or a molecular ion, would lower the index most along its bonds, and can halve the birefringence.", "The remaining notes are on the crystal's structure and ground state.", "Without a U, the gap in r²SCAN of a compound with moments on an open d shell can be several times too narrow."]}, "run_times": {"this_property": ["HSE06 single point with band energies (20 atoms, 32 k-points, bands at 4 k-points, spin-polarised): 42 s on 16 vCPUs (AMD EPYC).", "r²SCAN single point with independent-particle optics (20 atoms, 140 k-points, 70-point k-mesh for the optics, 159 bands, k·p interpolation between the k-points, spin-polarised): 73 s on 16 vCPUs (Intel Xeon).", "r²SCAN single point with independent-particle optics (20 atoms, 140 k-points, 1 k-point for the optics, 27 empty bands, spin-polarised): 41 s on 16 vCPUs (AMD EPYC).", "Together these used 42 vCPU-minutes."]}}